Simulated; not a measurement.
{"formula": "Gd2ThP3", "space_group": "Immm", "property": "relaxed structure and formation energy", "method": {"name": "r²SCAN", "program": "our DFT code", "known_error": "On compounds other than oxides and halides in our tests, it missed measured formation enthalpies by 0.06 eV per atom and volumes by 1.6% on average. Its competing phases and elements may have used any of our builds. Put on one zero, their energies agreed within 0.13 meV per atom in nine of ten, but about one magnetic run in fifty ended in another state."}, "notes": ["A learned potential took the relaxation's first steps, and DFT finished it. No distortion of lower symmetry was looked for, except any that an order of spins or orbitals brings, so the crystal may be unstable against one.", "The values with spin–orbit coupling rest on a further run, with no atom moved and the spins started along c. All the others leave it out. In our tests on ThN and ThTe, the coupling raised the formation energy by 0.01 eV per atom in our DFT code, but by 0.06 and 0.03 in VASP.", "The hull is built from a list of measured and predicted phases of these elements, in the same method. Most of those were relaxed by a learned potential and then loosely by DFT, which in a few left the potential's cell as it was.", "In our tests the cohesive energies of Th to Cm missed by up to 1 eV per atom.", "The states at the Fermi level are averaged over about 0.1 eV.", "A label such as P1 counts that element's sites, in the structure's order.", "Our list of phases has no other structure of this formula, so none was compared.", "Thorium has no stable isotope, so this crystal is radioactive.", "r²SCAN can choose the wrong magnetic order in a metal."], "structure": {"cell": {"a": 4.098, "b": 5.79, "c": 12.261}, "sites": [["Gd", "4i", 0, 0, 0.3331], ["Th", "2a", 0, 0, 0], ["P", "2d", 0.5, 0, 0.5], ["P", "4j", 0.5, 0, 0.1682]], "relaxed_in": "r²SCAN", "before_relaxation": {"source": "a guess, made by putting other elements into another crystal's structure, and relaxing or resizing it with learned potentials", "space_group": "Immm", "cell": {"a": 4.096, "b": 5.787, "c": 12.241}, "sites": [["Gd", "4i", 0, 0, 0.3335], ["Th", "2a", 0, 0, 0], ["P", "2d", 0.5, 0, 0.5], ["P", "4j", 0.5, 0, 0.1686]]}}, "values": {"formation_energy_eV_per_atom": -1.796, "energy_above_hull_meV_per_atom": 0, "cohesive_energy_eV_per_atom": 5.82, "band_gap_eV": 0.0, "states_at_fermi_level_per_eV_per_atom": 0.28, "unenhanced_sommerfeld_coefficient_mJ_per_K2_per_mol_of_atoms": 0.65, "density_g_per_cm3": 7.3, "volume_Å3_per_atom": 24.24, "magnetic_order": "antiferromagnetic", "kind_of_order_is_decided_in_this_method": true, "net_moment_μB_per_formula_unit": 0.0, "formation_energy_with_spin_orbit_eV_per_atom": -1.797, "band_gap_with_spin_orbit_eV": 0.0, "states_at_fermi_level_with_spin_orbit_per_eV_per_atom": 0.27, "dimensions_of_bonding": 3, "is_polar": false, "nearest_neighbours_Å": {"Gd–P": 2.88, "Th–P": 2.9}, "neighbours": {"Gd": "6 P (2 at 2.88 and 4 at 2.90 Å) [GdP₆ octahedron]", "Th": "6 P (2 at 2.90 and 4 at 2.91 Å) [ThP₆ octahedron]", "P1": "2 Th at 2.90 Å and 4 Gd at 2.90 Å", "P2": "4 Gd (2 at 2.88 and 2 at 2.90 Å) and 2 Th at 2.91 Å"}, "lowest_mixture_of_other_formulas": [{"formula": "Gd5Th3P8", "space_group": "R-3m", "share_of_atoms": 0.667, "formation_energy_eV_per_atom": -1.792, "structure_is_by_analogy": true}, {"formula": "Gd3ThP4", "space_group": "Cmmm", "share_of_atoms": 0.333, "formation_energy_eV_per_atom": -1.801, "structure_is_by_analogy": true}], "energy_above_that_mixture_meV_per_atom": -1}, "notes_on_the_results": {"notes": ["Through its 6 P, Gd shares edges with 7 Gd and 5 Th, and corners with 4 Gd (Gd–P–Gd 179 to 180°) and 2 Th. Through its 6 P, Th shares edges with 10 Gd and 2 Th, and corners with 4 Gd and 2 Th (Th–P–Th 180°).", "The formation energy is relative to ferromagnetic hcp Gd, fcc Th and black P (measured enthalpies usually start from red P or else from white P, which lies higher).", "The relaxed crystal is itself among the listed phases, one built by analogy with a form of Sm₂ThP₃.", "Its electrons could fill whole bands, but these overlap the next by at least 1.69 eV."]}, "run_times": {"relaxation_and_ground_state": ["The learned potential PET-OMat, first guess at the structure, which DFT may not use (6 atoms): 12 s on 4 vCPUs (AMD EPYC).", "Our DFT code, r²SCAN single point, 7 runs (spin-polarised): from 12 s (6 atoms, 64 k-points) to 41 s (6 atoms, 576 k-points) on 4 vCPUs (Intel Xeon), summing to 2.8 min.", "Our DFT code, r²SCAN single point, 7 runs (12 atoms, spin-polarised): from 7 s (120 k-points, light settings) to 27 s (288 k-points) on 16 vCPUs, summing to 1.9 min.", "Our DFT code, r²SCAN relaxation (6 atoms, 243 k-points, spin-polarised, 5 steps): 14 s on 16 vCPUs (Intel Xeon).", "Our DFT code, r²SCAN single point with band energies (12 atoms, 288 k-points, bands at 232 k-points, spin-polarised): 46 s on 16 vCPUs (Intel Xeon).", "Our DFT code, r²SCAN single point with density of states (12 atoms, 100 k-points, 800-point k-mesh for the density of states, spin-polarised): 86 s on 16 vCPUs (Intel Xeon).", "Our DFT code, r²SCAN+SOC single point with density of states (12 atoms, 100 k-points, 800-point k-mesh for the density of states): 3.1 min on 16 vCPUs (Intel Xeon).", "Together these used 2.2 vCPU-hours."]}}